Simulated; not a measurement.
{"formula": "UAuSi", "space_group": "P-6m2", "property": "Mössbauer parameters", "of": {"nucleus": "197Au"}, "method": {"name": "r²SCAN", "program": "dft", "known_error": "Those of linear gold(I) were 11 to 38% too small, and those of square-planar gold(III) up to 1.9 mm/s off, most of all where the measured one is near zero. These runs use the DFT code's usual PAW data, as the ground state did."}, "notes": ["The hyperfine field rests on the calculated magnetic order, leaves out its orbital and dipolar parts, which can be as large, and isn't given as a value. It has hardly been tested at this nucleus, and may be several times off.", "Spin–orbit coupling is left out, which can move the gradients at and beside U and Au. In our tests it moved some heavy elements' by next to nothing, and Bi's in Bi₂Se₃ by over half.", "The gradients are those of the magnetic state, whose order, uneven filling of the orbitals or slight distortion can give a site a gradient or an asymmetry that the structure's symmetry forbids.", "The line was fitted to shifts from −1.47 to +2.45 mm/s, so one outside that range may be further off.", "The remaining notes are on the crystal's structure and ground state.", "A partly filled 5f shell has several states in r²SCAN, and a calculation can end in one that is up to 0.1 eV per atom above the lowest, with another gap and another ranking of the magnetic orders. In our tests, r²SCAN's volumes for metals with moments on uranium ran from 4% too small to 7% too large.", "DFT can miss strong correlation in the 5f bands of uranium, so the real states at the Fermi level may be quite different.", "r²SCAN can give a metal moments that are too large, or that the real one lacks, and can choose the wrong order."], "caution": "The crystal's structure or ground state is in some doubt; see the notes after the results.", "values": {"sites": {"Au": {"isomer_shift_mm_per_s": null, "quadrupole_splitting_mm_per_s": 2.67, "Vzz_1e21_V_per_m2": 25.1, "asymmetry": 0.1, "Vzz_axis": "along c", "contact_hyperfine_field_T": null}}}, "structure": {"cell": {"a": 4.31, "c": 3.97}, "sites": [["U", "1a", 0, 0, 0], ["Au", "1d", "1/3", "2/3", 0.5], ["Si", "1f", "2/3", "1/3", 0.5]], "relaxed_in": "r²SCAN", "starting_structure": "a measured one from the Crystallography Open Database"}, "ground_state": {"method": "r²SCAN", "program": "dft", "energy_above_hull_meV_per_atom": 0, "magnetic_order": "antiferromagnetic"}, "notes_on_the_results": {"notes": ["The parameters are for atoms at rest. Velocities are for the γ ray of 77.3 keV. The splitting has the sign of eQVzz, for the ground level's tabulated quadrupole moment Q of +547 mb (Stone, IAEA, INDC(NDS)-0833, 2021).", "At Au the isomer shift comes out as +4.75 mm/s.", "At Au the calculation gives a contact hyperfine field of size 10.4 T.", "By Löwdin's projections in the DFT code, Au's d orbitals hold 9.44 electrons, and dxy + dx²−y² − (dxz + dyz)/2 − dz² is −0.07, with z along the axis of Vzz. These counts move charge from anions to cations, so they compare only between sites with like neighbours, and to about 0.03 electron. A positive imbalance makes Vzz more positive, but uneven p orbitals, which aren't counted, often outweigh it.", "The isomer shift is against a source in Pt, from the density at the nucleus by a straight line that is fitted to the measured shifts of 12 sites. It misses those by nearly a fifth of their range, so the shift isn't given as a value.", "The remaining notes are on the crystal's structure and ground state.", "Its volume ends 5% larger than in the measured structure from which it began, which is beyond the usual error.", "The ground state's moments on uranium are the spins alone, without the orbital moments that spin–orbit coupling brings. The real moments on uranium, and their order, may be quite different, and in many such metals they vanish.", "In its magnetic order, a distortion strains the crystal by up to 0.7% and shifts atoms by up to 0.03 Å, which is averaged out in the structure that is given."]}, "run_times": {"this_property": ["r²SCAN single point with electric field gradients (12 atoms, 720 k-points, spin-polarised): 2.5 min on 16 vCPUs (Intel Xeon).", "r²SCAN single point with electric field gradients on a coarser k-mesh as a check (12 atoms, 360 k-points, spin-polarised): 7.0 min on 4 vCPUs (Intel Xeon).", "r²SCAN single point (12 atoms, 1,088 k-points, spin-polarised): 4.4 min on 16 vCPUs (AMD EPYC).", "Together these used 2.3 vCPU-hours."]}}